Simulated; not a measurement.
{"formula": "NdVO4", "space_group": "I4_1/amd", "property": "Seebeck coefficient against doping and temperature", "of": {"carriers": "holes"}, "method": {"name": "Boltzmann equation at a constant relaxation time, on HSE06's bands without spin–orbit coupling, as our own script fitted them to its levels and r²SCAN's", "program": "Our DFT code and BoltzTraP2 26.3.1", "known_error": "In our only tests with gaps over 1 eV in r²SCAN, on three oxides and TiCoSb, whose gaps reach 2.2 eV, it fell short of all 14 measured coefficients, typically by a third. Those tests were with spin–orbit coupling."}, "notes": ["BoltzTraP2 interpolated the bands from 129 k-points that symmetry leaves distinct, and misses further points near the edges by about 2 meV.", "Each mass is that of one parabolic band with as many holes and the same conductivity or Seebeck coefficient.", "The values without an axis are for grains of all orientations side by side.", "While one sign of carrier conducts, the coefficient depends on how the relaxation time changes with energy, and not on its length. The second set of values has scattering in proportion to the density of states, which in doped crystals missed measurements by more, nearly always falling short, and sometimes had the wrong sign.", "Doping only moves the Fermi level in the static crystal's bands, which is crude at 10²¹ per cm³. Phonon drag and polarons are left out, and whether the crystal can be so doped or so heated isn't calculated.", "The remaining notes are on the crystal's structure and ground state.", "Nd is calculated as trivalent, with its 4f electrons held in the core, so their moment and levels are left out. Its PAW file is pslibrary's, regenerated with an added f projector that was set by agreement with VASP.", "The gap in r²SCAN is usually too narrow, but the 4f levels that are left out, above all Pr's and Tb's, can really lie inside a wide gap, and make the real one narrower still."], "caution": "Some of these results are doubtful; see the notes after them.", "values": {"net_doping_per_cm3": [1e+18, 1e+19, 1e+20, 1e+21], "seebeck_coefficient_microvolt_per_K": {"300 K": [772, 574, 377, 191], "600 K": [854, 656, 458, 262], "900 K": [886, 688, 489, 291]}, "seebeck_coefficient_with_scattering_by_density_of_states_microvolt_per_K": {"300 K": [706, 508, 314, 142], "600 K": [814, 616, 418, 230], "900 K": [864, 665, 467, 272]}, "seebeck_coefficient_by_axis_microvolt_per_K": {"a": {"300 K": [764, 566, 370, 184], "600 K": [845, 646, 448, 252], "900 K": [879, 680, 482, 284]}, "c": {"300 K": [806, 608, 411, 221], "600 K": [884, 686, 487, 288], "900 K": [904, 706, 508, 308]}}, "conductivity_over_relaxation_time_1e18_per_ohm_m_s": {"300 K": [0.0072, 0.072, 0.73, 7.7], "600 K": [0.0077, 0.077, 0.77, 7.8], "900 K": [0.0075, 0.075, 0.75, 7.5]}, "conductivity_over_relaxation_time_by_axis_1e18_per_ohm_m_s": {"a": {"300 K": [0.0088, 0.088, 0.88, 9.1], "600 K": [0.0087, 0.087, 0.87, 8.6], "900 K": [0.0081, 0.081, 0.81, 8.0]}, "c": {"300 K": [0.0041, 0.041, 0.42, 4.8], "600 K": [0.0057, 0.057, 0.58, 6.0], "900 K": [0.0062, 0.062, 0.63, 6.4]}}, "fermi_level_below_the_valence_band_top_eV": {"300 K": [-0.16, -0.1, -0.04, 0.03], "600 K": [-0.38, -0.26, -0.14, -0.01], "900 K": [-0.62, -0.44, -0.26, -0.07]}, "conductivity_mass_in_electron_masses": {"300 K": [3.9, 3.9, 3.9, 3.7], "600 K": [3.7, 3.7, 3.7, 3.6], "900 K": [3.8, 3.8, 3.8, 3.8]}, "seebeck_mass_in_electron_masses": {"300 K": [8.7, 8.7, 8.7, 8.9], "600 K": [8.2, 8.2, 8.2, 8.0], "900 K": [7.0, 7.0, 6.9, 6.8]}, "highest_power_factor_over_relaxation_time_1e10_W_per_m_K2_s": {"300 K": 28, "600 K": 53, "900 K": 63}, "doping_at_that_power_factor_per_cm3": {"300 K": 1e+21, "600 K": 1e+21, "900 K": 1e+21}, "seebeck_coefficient_at_that_power_factor_microvolt_per_K": {"300 K": 191, "600 K": 262, "900 K": 291}, "gap_of_these_bands_eV": 4.52}, "structure": {"origin_choice": 2, "cell": {"a": 7.362, "c": 6.437}, "sites": [["Nd", "4a", 0, 0.75, 0.125], ["V", "4b", 0, 0.25, 0.375], ["O", "16h", 0, 0.0707, 0.2062]], "relaxed_in": "r²SCAN", "starting_structure": "a measured one from the Crystallography Open Database"}, "ground_state": {"method": "r²SCAN", "program": "our DFT code", "energy_above_hull_meV_per_atom": 0, "magnetic_order_without_4f_moments": "none"}, "notes_on_the_results": {"notes": ["The bands are r²SCAN's, corrected by a fit to HSE06's own levels at 54 k-points. Near the edges the fit misses a point that is left out of it by about 1 meV, on average.", "The bands have a gap of 4.52 eV, against a gap of 3.38 eV in r²SCAN. The 4f electrons of Nd are held in the core. That leaves out their moments, which would scatter the carriers, and their levels, which may lie in the gap and trap them.", "Within 0.3 eV of their top, the valence bands have maxima at Γ (one valley) and at a point near k = (0, 0, 0.38) (2 valleys, 0.08 eV lower). Here k is in the reciprocal axes of the conventional cell. Valleys with a barrier of under 15 meV between them count as one.", "These bands leave out spin–orbit coupling, which our DFT code can't give with the PAW files that we made to hold 4f in the core. It would change the coefficient wherever it splits or moves a band's edge. In VASP's r²SCAN, the bands have a gap of 3.37 eV with it, and a gap of 3.37 eV without.", "The highest power factor is sought among the dopings of 10¹⁷ to 10²¹ per cm³ that give the coefficient the carriers' own sign, and leave the Fermi level within 0.5 eV of the gap. At 300, 600 and 900 K it is still rising at one of those limits.", "The remaining notes are on the crystal's structure and ground state.", "An estimate puts this formula's other structure higher. It rests on a stored DFT result in our DFT code's r²SCAN+rVV10, shifted by a fit to the scale of our DFT code's r²SCAN. Only the shift depends on a structure that a learned potential relaxed."]}, "run_times": {"this_property": ["Our DFT code, r²SCAN single point with band energies, 5 runs (12 atoms, 45 k-points): from 8 s (bands at 6 k-points) to 22 s (bands at 102 k-points) on 4 vCPUs (Intel Xeon), summing to 66 s.", "Gaussian-process model of a hybrid's correction to the bands, 3 runs: 1 s each on 4 vCPUs (AMD EPYC), summing to 3 s.", "Our DFT code, HSE06 single point with band energies, 2 runs (12 atoms, 3×3×3 k-mesh, light settings): 93 s (bands at 20 k-points) and 2.0 min (bands at 28 k-points) on 16 vCPUs (Intel Xeon).", "BoltzTraP2, band interpolation and Boltzmann transport (12 atoms, 12 bands, 129 irreducible k-points): 4 s on 4 vCPUs (AMD EPYC).", "BoltzTraP2, band interpolation and search for valleys (12 atoms, 12 bands, 129 irreducible k-points): 2 s on 4 vCPUs (AMD EPYC).", "Together these used 61 vCPU-minutes."]}}